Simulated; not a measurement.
{"formula": "CdCl2", "space_group": "R-3m", "property": "the cohesive energy", "method": {"name": "diffusion Monte Carlo on cohesion, starting from the crystal as relaxed in r²SCAN+rVV10", "program": "QMCPACK 4.4.0; Quantum ESPRESSO 7.5", "as_run": ["QMCPACK calculated the energy by diffusion Monte Carlo, with the nodes of LDA's orbitals, for the structure that r²SCAN+rVV10 relaxed, and moved no atom."], "by_quantity": ["cohesive energy: diffusion Monte Carlo"], "in_general": "Fixed-node diffusion Monte Carlo on LDA's orbitals with ccECP pseudopotentials, extrapolated from two supercells and two time steps, without vibrations or spin–orbit coupling. In our tests this set-up missed twelve simple crystals' measurements without zero-point energy (Goldzak et al., 2022) by 0.05 eV per atom on average and 0.12 at most. r²SCAN's average was 0.06. This set-up missed some compounds of Ti or later groups' metals by up to 0.8. Quantum ESPRESSO gives the crystal's orbitals and size corrections, and QMCPACK its energy. The free atoms are QMCPACK's on PySCF's orbitals, or PySCF's alone for H, Li, Be, Na and Mg. Our own scripts extrapolate the energies.", "caveats": ["The error is that of the walks' statistics and of the extrapolation from two supercells to an endless crystal, with an allowance for the fixed nodes and the pseudopotentials. That allowance, 0.06 eV per atom, mostly cancels between two forms of one formula. But a run scatters by about 0.02, or about its statistical error where that is larger, and such scatter doesn't cancel."]}, "notes": ["QMCPACK calculated the energy by diffusion Monte Carlo, with the nodes of LDA's orbitals, for the structure that r²SCAN+rVV10 relaxed, and moved no atom.", "The error is that of the walks' statistics and of the extrapolation from two supercells to an endless crystal, with an allowance for the fixed nodes and the pseudopotentials. That allowance, 0.06 eV per atom, mostly cancels between two forms of one formula. But a run scatters by about 0.02, or about its statistical error where that is larger, and such scatter doesn't cancel. The statistical error is a chosen aim, which longer walks would lower."], "structure": {"cell": {"a": 3.833, "c": 17.451}, "sites": [["Cd", "3a", 0, 0, 0], ["Cl", "6c", 0, 0, 0.2511]], "relaxed_in": "r²SCAN+rVV10", "starting_structure": "a measured one from the Crystallography Open Database"}, "values": {"cohesive_energy_by_diffusion_Monte_Carlo_in_eV_per_atom": 2.49, "correction_by_diffusion_Monte_Carlo_to_the_cohesive_energy_in_eV_per_atom": -0.26}, "notes_on_the_results": {"notes": ["Cohesive energy by diffusion Monte Carlo: 2.49 ± 0.09 eV per atom, from free atoms with the same pseudopotentials, without zero-point motion.", "r²SCAN+rVV10 itself gives 2.75 eV per atom, so the correction by diffusion Monte Carlo is −0.26 ± 0.09.", "The walks were in supercells of 9 and 27 atoms at a time step of 0.025 Ha⁻¹, and in the smaller at 0.05 too. Their cohesive energies were first corrected in LDA, by +0.061 and −0.002 eV per atom for their k-points, and by −0.704 and −0.235 for their size, after Kwee, Zhang and Krakauer (2008). The extrapolation to an endless crystal then changes the larger's by +0.033, and that to no time step by −0.024. The walks' statistics alone give an error of 0.054."], "on_the_method": {"uncertainty_of_the_calculation": {"cohesive energy": "0.09 eV per atom"}}}, "run_times": {"this_calculation": ["Quantum ESPRESSO, LDA ground states without and with the KZK finite-size correction (3 atoms, 144 k-points, 480 Ry cutoff): 3.2 min on 16 vCPUs (Intel Xeon)."]}}